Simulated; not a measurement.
{"formula": "CaMgNi3B", "space_group": "P6/mmm", "property": "plasma frequency and Fermi velocity", "method": {"name": "r²SCAN", "program": "The DFT code and BoltzTraP2 26.3.1", "known_error": "In our tests on 28 metals, its plasma frequencies missed the measured ones by 13% in the median and were mostly too high, most of all in the magnets Fe and FeSn, at 1.7 and 2.6 times the measured."}, "notes": ["BoltzTraP2 interpolated the bands from 252 irreducible k-points. The sums over the Fermi surface are at 300 K, without spin–orbit coupling. The plasma frequency is Drude's, unscreened. All electrons are taken to have one mean free path λ, which isn't calculated. Correlations that make electrons heavier are left out."], "structure": {"cell": {"a": 5.251, "c": 6.927}, "sites": [["Ca", "1a", 0, 0, 0], ["Ca", "1b", 0, 0, 0.5], ["Mg", "2c", "1/3", "2/3", 0], ["Ni", "6i", 0.5, 0, 0.3123], ["B", "2d", "1/3", "2/3", 0.5]], "relaxed_in": "r²SCAN", "starting_structure": "a calculated one, made by putting other elements into a structure from the Materials Project or the Crystallography Open Database and relaxing it with the learned potential PET-OMat"}, "values": {"plasma_frequency_eV": 3.95, "rms_fermi_velocity_1e5_m_per_s": 4.44, "resistivity_times_mean_free_path_1e-16_ohm_m2": 15.8, "lowest_plasma_frequency_eV": 3.26, "highest_plasma_frequency_eV": 5.05, "resistivity_times_mean_free_path_along_best_axis_1e-16_ohm_m2": 10.5, "resistivity_times_mean_free_path_along_worst_axis_1e-16_ohm_m2": 21.2}, "ground_state": {"method": "r²SCAN", "program": "dft", "energy_above_hull_meV_per_atom": 0, "magnetic_order": "none"}, "notes_on_the_results": {"notes": ["The plasma frequency is 3.26 eV in the ab plane and 5.05 along c, with a root mean square of 3.95. On their own k-mesh, these sums have 0.42 states per eV and atom at the Fermi level.", "The resistivity times λ is 21.2 × 10⁻¹⁶ Ω m² in the ab plane and 10.5 along c, with a harmonic mean of 15.8."]}, "run_times": {"this_property": ["r²SCAN single point with band energies (12 atoms, 384 k-points, bands at 48 k-points): 18 s on 4 vCPUs (AMD EPYC).", "r²SCAN single point with band energies, 4 runs (12 atoms, 384 k-points): from 9 s (bands at 126 k-points) to 21 s (bands at 320 k-points) on 16 vCPUs (AMD EPYC), summing to 59 s.", "BoltzTraP2, band interpolation and Boltzmann transport, 3 runs (12 atoms, 6 bands): from 3 s (48 irreducible k-points) to 4 s (252 irreducible k-points) on 4 vCPUs (AMD EPYC), summing to 11 s.", "Together these used 18 vCPU-minutes."]}}